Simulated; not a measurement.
{"formula": "Y3In5", "space_group": "Cmmm", "property": "electric field gradients and quadrupole couplings", "method": {"name": "r²SCAN", "program": "dft", "known_error": "In our tests on 74 crystals, 83 quadrupole couplings of various elements lay typically 10% from the measured ones, and within 25% four times in five, though small ones can be far off."}, "notes": ["The gradients are for atoms at rest. Vzz is the tensor's principal value of largest size. A coupling is the size of eQVzz/h, for the isotope's tabulated quadrupole moment Q (Stone, IAEA, INDC(NDS)-0833, 2021). A site's number counts its element's sites in the structure's order.", "Spin–orbit coupling is left out, which can move the gradients at and beside In. In our tests it moved some heavy elements' by next to nothing, and Bi's in Bi₂Se₃ by over half."], "caution": "Some of these results are doubtful; see the notes after them.", "structure": {"cell": {"a": 9.139, "b": 9.472, "c": 4.737}, "sites": [["Y", "2a", 0, 0, 0], ["Y", "4j", 0, 0.274, 0.5], ["In", "2b", 0.5, 0, 0], ["In", "4e", 0.25, 0.25, 0], ["In", "4h", 0.2341, 0, 0.5]], "relaxed_in": "r²SCAN", "starting_structure": "a calculated one from the Alexandria database"}, "values": {"sites": {"Y1": {"Vzz_1e21_V_per_m2": 1.33, "asymmetry": 0.58}, "Y2": {"Vzz_1e21_V_per_m2": 1.67, "asymmetry": 0.82}, "In1": {"Vzz_1e21_V_per_m2": 13.5, "asymmetry": 0.54, "Vzz_axis": "along a", "isotope": "115In", "quadrupole_coupling_size_MHz": 252, "highest_NQR_line_MHz": 41.1}, "In2": {"Vzz_1e21_V_per_m2": -13.6, "asymmetry": 0.97, "isotope": "115In", "quadrupole_coupling_size_MHz": 254, "highest_NQR_line_MHz": 38.9}, "In3": {"Vzz_1e21_V_per_m2": 9.85, "asymmetry": 0.91, "Vzz_axis": "along c", "isotope": "115In", "quadrupole_coupling_size_MHz": 184, "highest_NQR_line_MHz": 28.5}}}, "ground_state": {"method": "r²SCAN", "program": "dft", "energy_above_hull_meV_per_atom": 64, "magnetic_order": "none"}, "notes_on_the_results": {"notes": ["By Löwdin's projections, In1's p orbital along the axis of Vzz holds 0.52 electrons, and the two across it 0.73 each on average; In2's p orbital along the axis of Vzz holds 0.88 electrons, and the two across it 0.66 each on average; In3's p orbital along the axis of Vzz holds 0.63 electrons, and the two across it 0.79 each on average. These counts move charge from anions to cations, so they compare only between sites with like neighbours, and to about 0.03 electron. In our tests such counts followed large changes of a gradient, but not always those of about 10%.", "At Y1 and Y2, a coarser mesh of k-points may change the gradient by up to a quarter, or by 0.04 × 10²¹ V/m² where it is small.", "Where the asymmetry is near 1, Vzz's sign and axis say little.", "The remaining notes are on the crystal's structure and ground state.", "The crystal lies 64 meV per atom above another structure of this formula, one from the Materials Project in space group Pnma."]}, "run_times": {"this_property": ["r²SCAN single point with electric field gradients, 2 runs (8 atoms): 15 s (900 k-points) and 28 s (1,944 k-points) on 16 vCPUs (Intel Xeon).", "r²SCAN single point (8 atoms, 448 k-points): 40 s on 4 vCPUs (Intel Xeon).", "Together these used 14 vCPU-minutes."]}}